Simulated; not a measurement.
{"formula": "LiPbP3O9", "space_group": "P-1", "property": "refractive index and optical absorption", "method": {"name": "r²SCAN by independent particles, moved to HSE06's gap, without excitons, local fields, phonons or spin–orbit coupling", "program": "dft", "known_error": "In our tests on 54 crystals with direct gaps over 1.2 eV, it missed the refractive index measured below the gap by 3% on average, while Abbe numbers were about a quarter too high, and absorption near the edge was often only half the measured."}, "notes": ["If p, d or f levels of Pb form a band edge, spin–orbit coupling mixes them, which can brighten a weak or forbidden transition, though not one that parity forbids, and can shrink the spread between polarisations.", "The onsets share the error of HSE06's gap. In our tests on 56 compounds of Tl, Pb or Bi, HSE06 without spin–orbit coupling missed the measured gap by 0.5 eV on average, and was usually too wide.", "Coordinates of k are in the reciprocal axes of the conventional cell.", "The remaining notes are on the crystal's structure and ground state.", "The gap in r²SCAN is typically 20 to 30% too narrow, by our tests.", "With spin–orbit coupling a gap in r²SCAN is usually too narrow, so it needn't be nearer the real one than the gap without."], "caution": "Some of these results are doubtful; see the notes after them.", "values": {"refractive_index_at_long_wavelengths": 1.71, "electronic_permittivity": 2.91, "refractive_index_at_589_nm": 1.73, "refractive_index_at_589_nm_by_polarisation": {"at 52° from a": 1.71, "at 39° from a": 1.73, "at 47° from b": 1.75}, "birefringence_at_long_wavelengths": 0.041, "birefringence_at_589_nm": 0.042, "abbe_number": 52, "onset_of_direct_absorption_at_1_per_μm_eV": 6.37, "onset_above_band_gap_eV": 0.26, "onset_of_direct_absorption_at_10_per_μm_eV": 6.53, "direct_absorption_at_589_nm_per_μm": 0, "efficiency_of_an_ideal_solar_cell_0.5_μm_thick_by_direct_absorption_percent": 0.0}, "structure": {"cell": {"a": 6.793, "b": 7.267, "c": 7.432, "alpha": 83.64, "beta": 79.53, "gamma": 82.07}, "sites": [["Li", "2i", 0.04, 0.1739, 0.1724], ["Pb", "2i", 0.4754, 0.7699, 0.8476], ["P", "2i", 0.0857, 0.6132, 0.2163], ["P", "2i", 0.2664, 0.842, 0.4395], ["P", "2i", 0.3489, 0.2808, 0.7719], ["O", "2i", 0.1262, 0.7464, 0.0491], ["O", "2i", 0.1415, 0.4098, 0.2027], ["O", "2i", 0.1494, 0.3517, 0.6924], ["O", "2i", 0.18, 0.6675, 0.3829], ["O", "2i", 0.2047, 0.8498, 0.6417], ["O", "2i", 0.233, 0.0095, 0.3103], ["O", "2i", 0.3243, 0.1138, 0.908], ["O", "2i", 0.4332, 0.4334, 0.8417], ["O", "2i", 0.4922, 0.2255, 0.5839]], "relaxed_in": "r²SCAN", "starting_structure": "a measured one from the Crystallography Open Database"}, "ground_state": {"method": "r²SCAN", "program": "dft", "energy_above_hull_meV_per_atom": 1, "magnetic_order": "none"}, "notes_on_the_results": {"notes": ["Every transition is moved up by 0.86 eV, which makes the least direct gap 6.35 eV, as in HSE06. The band gap in HSE06 is 6.11 eV, and without phonons nothing is absorbed between the two.", "The transition across r²SCAN's least direct gap, at a point near k = (0.15, 0.43, 0.53), is weak: its Kane energy 2|p|²/m is 0.21 eV, as a mean over polarisations. The first transition at that point whose mean Kane energy is 1 eV or more lies 0.18 eV higher.", "Some polarisation reaches 1 per μm at 6.35 eV, and at 6.84 eV all of them do, a spread of 0.50 eV. The first polarisation lies at 44° from b and the last at 11° from a, 83° apart.", "Up to 13 eV, the mean ε₂, smoothed, has peaks of 1.1 at 6.7 eV, 3.4 at 8.3 eV and 3.1 at 11.5 eV.", "Spin–orbit coupling, which is left out, narrows the least direct gap by 0.58 eV, and may move the onsets by as much."]}, "run_times": {"this_property": ["HSE06 single point with band energies (28 atoms, 16 k-points, bands at 2 k-points): 31 s on 16 vCPUs (AMD EPYC).", "r²SCAN single point with independent-particle optics, 2 runs (28 atoms, 48 k-points): 12 s (1 k-point for the optics, 51 empty bands) and 4.0 min (79 empty bands) on 16 vCPUs (AMD EPYC).", "Together these used 75 vCPU-minutes."]}}